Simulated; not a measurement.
{"formula": "ZrOS", "space_group": "P2_13", "property": "point defect", "of": {"defect": "Zr vacancy"}, "method": {"name": "r²SCAN supercell at one k-point, searched from several starting structures in PBEsol, corrected for its size, and set against HSE06's band edges", "program": "VASP 6.6.1, with our DFT code for the band edges and the permittivity, and pydefect 0.10.1 for the correction", "known_error": "This sort of defect wasn't checked systematically, but donors' levels deeper than 0.1 eV were 0.4 eV from measured ones on average, and anion vacancies' 0.6 eV, and localised holes were up to 0.8 eV too deep; formation energies were 0.5 eV off for Schottky and Frenkel pairs, nearly all in halides, and a like calculation of neutral oxygen vacancies was 0.8 eV off."}, "notes": ["At a charge of −2 or above, the vacancy's holes can bond the anions around it in many ways. So further starting structures brought those anions together, or moved one towards the empty site. The most promising new structures, if any, were also relaxed in r²SCAN, and count where it finds them clearly lower. A still lower one isn't ruled out.", "The remaining notes are on the crystal's structure and ground state.", "The gap in r²SCAN is typically 20 to 30% too narrow, by our tests."], "caution": "Some of these results are doubtful; see the notes after them.", "values": {"host_band_gap_eV": 3.54, "stable_charges": [2, 0, -3, -4], "transition_levels": [{"charges": "+2/0", "above_valence_band_eV": 1.53, "below_conduction_band_eV": 2.01}, {"charges": "0/-3", "above_valence_band_eV": 1.59, "below_conduction_band_eV": 1.95}, {"charges": "-3/-4", "above_valence_band_eV": 1.73, "below_conduction_band_eV": 1.81, "kind": "hole localised at the defect"}], "formation_energy_with_fermi_level_at_valence_band_top_eV": {"+2": 2.06, "+1": 4.02, "0": 5.12, "-2": 8.78, "-3": 9.89, "-4": 11.62}, "formation_energy_with_fermi_level_in_mid_gap_eV": 4.54, "growth_for_these_energies": {"favours_the_defect": "most", "chemical_potentials_from_elements_at_0_K_eV": {"Zr": -5.34}, "in_equilibrium_with": ["solid ZrO₂ from the Materials Project", "solid ZrS₃ from the Materials Project"]}, "opposite_growth": {"chemical_potentials_from_elements_at_0_K_eV": {"Zr": -1.98}, "in_equilibrium_with": ["solid ZrO₂ from the Materials Project", "solid Zr₂S₃ (structure by analogy)"], "adds_to_formation_energy_eV": 3.36}, "unpaired_electrons": {"+2": 0, "0": 0, "-3": 1, "-4": 0}, "capture_of_a_carrier": {"charge_before": -3, "captures": "electron", "zero_phonon_line_eV": 1.81, "relaxation_energy_eV": 0.59, "mean_phonon_energy_meV": 39, "huang_rhys_factor": 15.1, "classical_barrier_to_nonradiative_capture_eV": 0.63, "emission_peak_if_radiative_eV": 1.22, "emission_width_at_300_K_eV": 0.45}}, "structure": {"cell": {"a": 5.723}, "sites": [["Zr", "4a", 0.3213, 0.3213, 0.3213], ["O", "4a", 0.905, 0.905, 0.905], ["S", "4a", 0.5821, 0.5821, 0.5821]], "relaxed_in": "r²SCAN", "starting_structure": "a measured one from the Crystallography Open Database"}, "ground_state": {"method": "r²SCAN", "program": "our DFT code", "energy_above_hull_meV_per_atom": 0, "magnetic_order": "none"}, "notes_on_the_results": {"notes": ["Charges from +2 to −4 were calculated, in a supercell of 48 atoms whose images lie 9.9 Å apart. There, at one mean-value k-point, away from Γ, VASP relaxed 50 defect structures with PBEsol, and then, with r²SCAN, the best at each charge that the defect held. A relaxation stops, often at its first step in the second functional, once it is predicted to gain under 4 meV more in the first or 8 meV in the second, and that gain is counted. One that runs out of steps may have up to 50 meV left. The size correction (after Kumagai and Oba) uses a static permittivity of 16.9.", "Aligned by the mean electrostatic potential, HSE06's valence-band top lies 0.42 eV below r²SCAN's, and its conduction-band bottom 0.27 eV above r²SCAN's, whose gap is 2.85 eV with the supercell's settings. Unless it is said below, a deep level stays put while those edges move, so its depth changes by that edge's shift.", "The level (+2/0) takes more than one electron at once (negative U), and there the charge +1 lies 0.43 eV higher. The level (0/−3) takes more than one electron at once (negative U), and there the charge −1 lies 1.42 eV higher and −2 lies 0.48 eV higher. At the level (−3/−4) the hole is localised on a single S (one with 3 Zr neighbours). Its energy is taken from the orbital that it empties, in the distorted cell with that orbital filled, since r²SCAN would spread it out, and moves with the valence-band top from r²SCAN to HSE06.", "At a charge of −4, its 3 nearest O (at first 2.09 Å away) move about 0.15 Å outwards. At a charge of 0, one S atom nearby moves 2.2 Å, into the empty site, and then has 2 S at 2.10 Å. At a charge of +2, one S atom nearby moves 3.5 Å, into the empty site, and then has 3 S at 2.08 Å. At a charge of −3 the defect has the localised hole. 70% of its orbital is on one S. The S's 3 bonds to Zr, of 2.67 Å, lengthen by 0.09 Å.", "At a charge of −2 it or the atoms near it can rearrange, but the best such structure that was found misses being stable by 0.48 eV where it comes nearest: one O atom nearby moves 1.1 Å, and then has 1 S at 1.67 Å.", "At a charge of −3 the defect can capture an electron from the conduction-band bottom, which frees 1.81 eV. The atoms then move, by 2.8 amu^½ Å in mass-weighted distance, and give 0.59 eV to phonons, so the emission peaks at 1.22 eV. Of that relaxation, 0.18 eV is the correction for the cell's size, mostly for the ions' polarisation beyond it. The motion and its forces are only those within the cell. By the forces that set off that motion, the phonons' mean energy is 39 meV, and so the Huang–Rhys factor is 15. That makes the band 0.36 eV wide at half its height in the cold, and 0.45 eV at 300 K. The two states' parabolas cross 0.63 eV up, which is the classical barrier to capture without light. Any error in HSE06's gap passes into these energies. Stiff modes rule the phonons' mean energy, so the Huang–Rhys factor is a lower bound. In our tests in GaN, this method's emission peaks were 0.15 to 0.9 eV too low.", "With the Fermi level at the valence-band top, the formation energy is 8.13 eV at a charge of −1. By these runs that charge is never stable.", "O₂ is taken as no richer than at 1000 K and 1 bar, and all else is at 0 K. With the Fermi level less than 0.64 eV below the conduction-band bottom its energy is below zero, so it would form until it had pushed the Fermi level back.", "The size correction reaches 3.6 eV, so the energy at a charge of −4 is less sure. At a charge of +2 it has in effect become S on Zr's site beside a vacancy of S. No barrier to that change was calculated, so a plain vacancy may persist, with other levels. Only the nearest neighbours are listed, so longer bonds may be left out. HSE06 often makes so wide a gap too narrow, by a few tenths of an eV or, in the widest, by over 2 eV, so levels may lie further from one edge or both than is given, and one just inside the true gap may be missed. The edges' error also passes into the formation energies of charged states, and of those with a shallow or localised carrier.", "The remaining notes are on the crystal's structure and ground state.", "An estimate puts this formula's other structure higher. It rests on a stored DFT result in our DFT code's r²SCAN+rVV10, shifted by a fit to the scale of our DFT code's r²SCAN. Only the shift depends on a structure that a learned potential relaxed."]}, "run_times": {"this_property": ["Our DFT code, r²SCAN single point (12 atoms, 54 k-points): 7 s on 4 vCPUs (AMD EPYC).", "Our DFT code, HSE06 single point with band energies (12 atoms, 54 k-points, bands at 3 k-points): 35 s on 16 vCPUs (AMD EPYC).", "Our DFT code, r²SCAN single point with band energies (12 atoms, 5×5×5 k-mesh, bands at 4 k-points): 8 s on 4 vCPUs (AMD EPYC).", "Our DFT code, r²SCAN DFPT Γ-point phonons, permittivity and Born charges with their ground state (12 atoms, 54 k-points, further k-points of its own for the field's response): 15 s on 16 vCPUs (AMD EPYC).", "pydefect, finite-size charge corrections, 45 runs: 2 to 3 s each on 4 vCPUs, summing to 93 s.", "Its runs, timed or not, include those on the perfect crystal, and any on an element, but not those behind its hull of competing phases."]}}